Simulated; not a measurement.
{"formula": "BaMn2FeSi2O9", "space_group": "C2", "property": "orbital make-up of the electronic states", "method": {"name": "r²SCAN+U (U = 1.7 eV on Mn and 2.5 eV on Fe), with Löwdin's projections of the states", "program": "our DFT code", "known_error": "In our tests on eleven compounds of Cr to Ni, VASP's U, which acts on other orbitals than our DFT code's, gave the d states 1 to 9 points more of the valence edge, in one made the lowest empty state another band's, and moved the d states' centre up by up to 0.4 eV and the anion's p down by up to 0.6 in the five where those were compared, while another choice of orbitals often changes a share by 10 to 60% of itself."}, "notes": ["Our DFT code projects the states on free atoms' orbitals, made orthogonal by Löwdin's method, and our own script averages over energy, so counts and shares are approximate.", "A shell's centre is the mean energy of the middle 80% of its filled states, over all its element's atoms, and its marks are the means around their 10% and 90% points. Its count includes its share of the bonds, so a formally empty shell has one too.", "What a shell has below the lowest energy that is counted, as in the 2s bands of N, O and F, is left out, so its count can be short.", "Energies are from the valence-band top, and states are counted down to −12 eV, or −17 for Ba 5p. A shell may have gaps between its marks, so its centre is a mean and needn't be a level. Weight in a distant band can pull a mark far out, and the centre too.", "The U lowers the filled states of the shell that it acts on and raises the empty ones, so these figures depend on its size.", "The shares of the highest filled and the lowest empty state are means over any states that are degenerate with them. Those within 0.3 eV can differ, since a flatter band nearby can outweigh that state.", "The rest of the states lies in shells that aren't named, such as most elements' outer s, or in no orbital, as between the atoms. Most metals' empty p shells aren't projected on, so their neighbours' counts and shares take in part of that weight.", "The empty d shell of Ba is projected on for the shares, and not for the counts.", "The d shell of Ba is wide enough to take in part of the neighbours' states, so its weight in the filled states can be too high.", "These states are calculated without spin–orbit coupling, which would split Ba 5p.", "The remaining notes are on the crystal's structure and ground state.", "In our tests on oxides, the gap in r²SCAN with a U missed measured ones by 0.5 eV on average, and was about as often too wide as too narrow.", "r²SCAN+U can choose the wrong magnetic order, or give one to a crystal that really has none.", "With a U, an order of the d orbitals can distort a crystal far more than it really does."], "caution": "The crystal's structure or ground state is in some doubt; see the notes after the results.", "values": {"filled_shells": {"Ba 5p": {"electrons_per_atom": 5.9, "centre_eV": -11.38, "lower_mark_eV": -11.5, "upper_mark_eV": -10.0}, "Mn 3d": {"electrons_per_atom": 5.0, "centre_eV": -3.15, "lower_mark_eV": -5.5, "upper_mark_eV": -0.9}, "Fe 3d": {"electrons_per_atom": 5.7, "centre_eV": -6.22, "lower_mark_eV": -7.6, "upper_mark_eV": -2.4}, "Si 3p": {"electrons_per_atom": 0.9, "centre_eV": -5.61, "lower_mark_eV": -8.2, "upper_mark_eV": -3.2}, "O 2p": {"electrons_per_atom": 5.2, "centre_eV": -3.83, "lower_mark_eV": -6.9, "upper_mark_eV": -1.7}}, "shares_within_0.3_eV_of_the_valence_band_top_percent": {"O 2p": 49, "Mn 3d": 42, "Fe 3d": 5, "the rest": 4}, "shares_within_0.3_eV_of_the_conduction_band_bottom_percent": {"Mn 3d": 45, "O 2p": 36, "Fe 3d": 11, "the rest": 7}, "shares_of_the_highest_filled_state_percent": {"Mn 3d": 47, "O 2p": 40, "Fe 3d": 9, "Si 3p": 1, "the rest": 3}, "shares_of_the_lowest_empty_state_percent": {"Mn 3d": 48, "O 2p": 35, "Fe 3d": 9, "Ba 5d": 1, "Si 3p": 1, "the rest": 7}, "other_spins_edge_below_the_valence_band_top_eV": 0.88, "other_spins_edge_above_the_conduction_band_bottom_eV": 2.29, "top_and_bottom_have_opposite_spins": false}, "structure": {"cell": {"a": 20.264, "b": 6.947, "c": 5.396, "beta": 96.05}, "sites": [["Ba", "4c", 0.2188, 0, 0.2377], ["Mn", "2a", 0, 0.251, 0], ["Mn", "2a", 0, 0.7813, 0], ["Mn", "2b", 0, 0.0321, 0.5], ["Mn", "2b", 0, 0.5109, 0.5], ["Fe", "4c", 0.1407, 0.4959, 0.2068], ["Si", "4c", 0.134, 0.7786, 0.7036], ["Si", "4c", 0.1392, 0.2313, 0.703], ["O", "4c", 0.042, 0.04, 0.203], ["O", "4c", 0.0483, 0.4794, 0.1793], ["O", "4c", 0.0533, 0.7738, 0.6735], ["O", "4c", 0.0592, 0.2565, 0.671], ["O", "4c", 0.1601, 0.0028, 0.713], ["O", "4c", 0.166, 0.6908, 0.4678], ["O", "4c", 0.1658, 0.6924, 0.9667], ["O", "4c", 0.1731, 0.3122, 0.9665], ["O", "4c", 0.1752, 0.3126, 0.4718]], "relaxed_in": "r²SCAN+U (U = 1.7 eV on Mn and 2.5 eV on Fe)", "starting_structure": "a calculated one from the Alexandria database"}, "ground_state": {"method": "r²SCAN+U", "program": "our DFT code", "energy_above_hull_meV_per_atom": 12, "magnetic_order": "ferrimagnetic"}, "notes_on_the_results": {"notes": ["The highest energy at which Ba 5p holds most of the states is −11.17 eV, and the next band begins 1.60 eV above that.", "The remaining notes are on the crystal's structure and ground state.", "The crystal's relaxation began in space group C2/m with 30 atoms in the primitive cell, and didn't keep that symmetry.", "The electrons with a U may settle in several states, and this is the lowest that a search found in this cell."]}, "run_times": {"this_property": ["Our DFT code, r²SCAN+U single point with density of states, 2 runs (30 atoms, 80 k-points, 891-point k-mesh for the density of states, spin-polarised): 7.2 to 8.4 min each on 16 vCPUs (AMD EPYC).", "Of these, the runs added for the analysis of the shells (methods run: r²SCAN+U) used 2.3 vCPU-hours.", "Of these, the runs added for the analysis of the band edges (methods run: r²SCAN+U) used 1.9 vCPU-hours.", "A calculation may also rest on runs that weren't added for it."]}}